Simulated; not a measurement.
{"formula": "Sr3Mn2IrO9", "space_group": "P-3m1", "property": "band gap", "method": {"name": "HSE06, without phonons or spin–orbit coupling", "program": "dft", "known_error": "In our tests HSE06 and r²SCAN disagreed on which magnets are half-metals, as on Co₂MnSi and Co₂FeSi, and we have no test of one spin's gap against measurement."}, "notes": ["HSE06 exaggerates a metal's splitting of the spins, and can make a half-metal of one that really has no such gap, or no moments.", "The calculation keeps the crystal's symmetry, so it could miss a gap that needs orbitals or charges to order, or atoms to pair.", "Spin–orbit coupling, which is left out, can open a gap in a partly filled 4d or 5d shell.", "An atomic sphere holds only a third to three quarters of a 4d or 5d ion's spin.", "The remaining notes are on the crystal's structure and ground state.", "The magnetic orders were compared without spin–orbit coupling, which is strong on Ir, and can change which is lowest.", "r²SCAN+U can choose the wrong magnetic order, or give one to a crystal that really has none."], "caution": "Some of these results are doubtful; see the notes after them.", "values": {"band_gap_eV": 0.0, "gap_of_one_spin_eV": 4.54, "sizes_of_the_largest_moments_within_atomic_spheres_μB": {"Mn": 3.36, "Ir": 1.05, "O": 0.15}}, "structure": {"cell": {"a": 5.53, "c": 6.795}, "sites": [["Sr", "1a", 0, 0, 0], ["Sr", "2d", "1/3", "2/3", 0.3253], ["Mn", "2d", "1/3", "2/3", 0.8424], ["Ir", "1b", 0, 0, 0.5], ["O", "3e", 0.5, 0, 0], ["O", "6i", 0.165, 0.835, 0.6631]], "relaxed_in": "r²SCAN+U (U = 1.7 eV on Mn)", "starting_structure": "a calculated one from the Alexandria database"}, "ground_state": {"method": "r²SCAN+U", "program": "dft", "energy_above_hull_meV_per_atom": 27, "band_gap_eV": 0.0, "band_gap_with_spin_orbit_eV": 0.0, "magnetic_order": "ferrimagnetic", "kind_of_order_is_decided_in_this_method": false}, "notes_on_the_results": {"notes": ["Those differ slightly, which adds to the error of any difference between the runs, and can by itself fail a check.", "It is a half-metal in HSE06: the minority spin has a gap of 4.54 eV, with the Fermi level about 1.7 eV above the gap's lower edge.", "In r²SCAN+U it is a half-metal too.", "The remaining notes are on the crystal's structure and ground state.", "The Mn and Ir ions lie on a symmetry axis and, by a rough count from the net moment, may have their d level partly filled, and only parallel spins, which gained nothing by it, were started from a Jahn–Teller distortion that alternates from ion to ion. So r²SCAN+U could have missed a gap that needs such a distortion, or an order of the orbitals or charges.", "The crystal comes out as a metal with its U, which suits insulators: a U favours moments, and an order of charges or orbitals that would open a gap can be missed."]}, "run_times": {"this_property": ["HSE06 single point with band energies, 2 runs (15 atoms, 100 k-points, bands at 9 k-points, spin-polarised): 85 s to 2.0 min each on 16 vCPUs (AMD EPYC).", "PBEsol+U single point, 2 runs (15 atoms, 18 k-points, spin-polarised): 8 to 16 s each on 4 vCPUs (AMD EPYC).", "PBEsol+U search for the lowest filling of the orbitals (15 atoms, 18 k-points, spin-polarised, light settings): 35 s on 4 vCPUs (AMD EPYC).", "PBEsol+U single point, 4 runs (15 atoms, 18 k-points, spin-polarised): 7 to 14 s each on 4 vCPUs (AMD EPYC), summing to 45 s.", "Together these used 62 vCPU-minutes."]}}